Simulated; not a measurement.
{"material": "amorphous Ge₁₃Se₅₁Te₃₆", "nominal_atomic_percent": {"Ge": 13.0, "Se": 51.0, "Te": 36.0}, "how_its_cells_were_made": "A learned potential (a NEP) cooled 6 melts of about 100 atoms (starting temperature 1200 K) at 0.7 K/ps, under 0.3 GPa, and another, PET-MAD, annealed them. VASP, in r²SCAN+rVV10 without spin, then relaxed each glass's atoms and volume at 0 K. The melts were cooled under a load, which was chosen to bring six trial glasses near their measured densities. So fast a quench leaves more disorder than a real glass has, and the composition may really crystallise or unmix.", "cell": "Number 2 of 6. One cell's values scatter about the glass's.", "atoms_in_the_cell": {"Ge": 13, "Se": 51, "Te": 36}, "structure": {"method": "A learned potential's quench, last relaxed in r²SCAN+rVV10 by our DFT code.", "cubic_cell_side_angstrom": 14.867, "positions_angstrom": {"Ge": [[7.56, 2.45, 6.45], [5.71, 10.78, 1.41], [7.71, 13.85, 0.5], [2.26, 7.21, 7.96], [11.17, 2.41, 6.6], [9.97, 8.68, 9.62], [11.48, 7.25, 1.12], [8.63, 9.17, 6.36], [4.94, 9.93, 13.4], [11.64, 1.12, 9.94], [13.52, 14.43, 7.5], [5.22, 5.29, 7.28], [14.37, 7.3, 13.93]], "Se": [[9.28, 7.83, 1.78], [6.65, 13.32, 13.3], [12.96, 7.63, 2.9], [8.73, 10.34, 4.3], [12.73, 12.63, 8.86], [14.63, 5.19, 0.15], [11.54, 1.79, 12.17], [4.38, 14.45, 10.58], [13.12, 3.66, 6.1], [10.75, 13.79, 9.33], [2.95, 7.83, 5.77], [5.16, 9.38, 3.23], [0.51, 13.47, 11.33], [12.29, 11.41, 5.23], [6.19, 6.26, 5.28], [13.05, 11.07, 1.36], [12.17, 8.26, 13.98], [4.46, 6.91, 8.91], [0.78, 8.9, 0.28], [6.76, 12.7, 2.36], [7.6, 8.59, 9.68], [10.06, 13.34, 0.5], [10.32, 2.75, 8.8], [4.63, 0.63, 6.04], [0.62, 13.99, 6.3], [6.94, 6.27, 12.27], [10.8, 9.08, 7.42], [4.12, 14.82, 2.43], [7.07, 4.07, 8.25], [3.49, 3.83, 6.6], [3.71, 7.96, 12.86], [0.71, 5.47, 8.39], [3.09, 14.83, 14.25], [5.96, 2.13, 4.74], [10.42, 6.42, 10.23], [7.9, 0.41, 7.67], [11.82, 0.2, 5.92], [9.43, 3.12, 5.15], [13.85, 1.3, 9.1], [1.36, 2.13, 4.44], [11.1, 10.22, 11.06], [0.42, 10.36, 6.45], [5.31, 10.97, 11.33], [3.82, 11.35, 0.09], [11.27, 4.88, 0.64], [14.79, 7.07, 11.59], [7.16, 1.26, 1.03], [6.45, 4.04, 13.07], [6.87, 9.43, 14.7], [5.9, 6.3, 1.29], [8.32, 6.77, 6.2]], "Te": [[0.31, 3.12, 11.69], [2.35, 0.45, 12.0], [10.93, 14.56, 2.55], [4.45, 3.78, 11.35], [4.63, 4.04, 1.38], [12.95, 1.42, 1.62], [2.11, 1.44, 2.0], [2.26, 3.48, 8.87], [0.77, 11.61, 12.98], [12.18, 3.75, 2.83], [2.97, 10.21, 10.38], [10.95, 6.8, 4.42], [3.39, 5.52, 3.39], [9.16, 11.01, 12.47], [9.9, 12.42, 5.18], [8.94, 2.64, 12.21], [2.62, 12.81, 3.2], [9.4, 6.61, 12.59], [13.22, 5.06, 11.41], [6.41, 13.7, 6.23], [0.85, 4.44, 3.52], [12.28, 6.01, 6.7], [13.43, 12.74, 14.38], [2.43, 14.25, 8.26], [8.66, 13.69, 11.76], [9.24, 2.32, 0.1], [0.72, 8.47, 4.78], [5.51, 1.86, 9.72], [2.96, 7.54, 0.39], [1.78, 4.33, 13.77], [4.18, 11.25, 4.75], [3.53, 11.74, 8.18], [13.89, 12.3, 3.49], [8.44, 5.4, 1.08], [7.1, 10.44, 8.03], [0.35, 8.98, 8.6]]}}, "density": {"method": "The volume that VASP's r²SCAN+rVV10 gave after the learned potential's quench.", "known_error": "It was about 4% under the measured density in 32 chalcogenide glasses and films.", "g_per_cm3": 4.83}, "thermal_conductivity": {"method": "Calculated by the harmonic theory of Allen and Feldman, in r²SCAN+rVV10 without spin, by our plane-wave PAW DFT code. That relaxed the cell's atoms again at its volume, to 0.003 eV/Å, and found its force constants by perturbation theory, at 300 eV and Γ. They were interpolated to 4×4×4 wavevectors, with the long-ranged forces of the Born charges. A mode's diffusivity sums its couplings to the others by the heat flux, and we gave that sum's delta function a Gaussian's standard deviation of 0.32 meV, which is four spacings of the lower half of the modes. The modes have Bose–Einstein statistics, and the structure is frozen at every temperature. Anharmonicity, the long free paths of sound waves, any electrons' heat and a film's interfaces are left out.", "known_error": "It usually reads low, and it failed its check on changes. For about 35 chalcogenide glasses and films at room temperature, it gave a median of about 0.75 of the measured value, and 0.6 to 1.15 for eight in ten. Most bulk selenides read about 0.7, as did Ge₂Sb₂Te₅, the best-measured film, while one laboratory's films and two Te-rich glasses mostly read high. It followed the changes among bulk Ge–Ga–Se glasses, but among like tellurides it did worse than assuming none. Other temperatures are unchecked, and many such glasses soften or crystallise below 600 K.", "at_300_k_w_per_m_k": 0.115, "along_x_y_and_z_at_300_k_w_per_m_k": [0.122, 0.108, 0.114], "by_temperature_w_per_m_k": {"100 K": 0.108, "150 K": 0.112, "200 K": 0.113, "250 K": 0.114, "300 K": 0.115, "400 K": 0.115, "500 K": 0.115, "600 K": 0.115}}, "dielectric_response": {"method": "Perturbation theory in r²SCAN+rVV10 by our DFT code, on one shifted k-point, with the ions' part from the harmonic modes at Γ. One soft mode can dominate that part in a cell.", "known_error": "These weren't checked against measurements, and defect levels in a quenched cell's gap can inflate them. In 99 chalcogenide cells the electronic constant was a median 6% above that of a method in VASP, and the static one 9%. In this cell, the program warned that the k-points may be too few for this response.", "electronic_dielectric_constant": 10.1, "static_dielectric_constant": 15.4, "mean_born_charges_e": {"Ge": 2.45, "Se": -1.12, "Te": 0.71}}, "run_times": ["r²SCAN+rVV10 relaxation, perturbation theory with a field and Allen–Feldman sums in our DFT code (100 atoms): 2,892 s on 16 vCPUs (AMD EPYC)."]}